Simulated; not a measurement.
{"property": "core-level binding energies and their shifts (XPS)", "surface": "β-Si₃N₄(0001) with 6.0 NH₂ and 6.0 NH per nm²", "species": "ClF3 (chlorine trifluoride), adsorbed whole. Its Cl is bonded to 1 N of the surface. It accepts 2 hydrogen bonds.", "structure_from": "r²SCAN+rVV10 in our DFT code relaxed it, after a search with a learned potential. It's the lowest structure found in which the adsorbate stays whole, but the search also met a lower product of a reaction. In that functional it lies at -1.34 eV from the clean slab and the free adsorbate.", "series": ["Core levels after adsorption of fluorinating gases on β-Si₃N₄(0001) with 6.0 NH₂ and 6.0 NH per nm², changing the gas", "Core levels after adsorption of the compounds MF3 on β-Si₃N₄(0001) with 6.0 NH₂ and 6.0 NH per nm², changing the central atom M", "Core levels after adsorption of ClF3 on NHx-ended nitrides, changing the nitride", "Core levels after adsorption of ClF3 on the metals, nitrides and oxides that meet in selective deposition, changing the surface", "Core levels after adsorption of ClF3 on β-Si₃N₄(0001), changing how the surface is ended"], "slab": "The slab was cut from the bulk crystal, with five atomic planes. Its lowest layers are held at the bulk's places, and their cut bonds are capped with H. Its top was annealed with the learned potential PET-MAD-S 1.6, and r²SCAN+rVV10 then chose among several forms. Here its cell has 45 Si, 69 N, 45 H, Cl and 3 F in all, on 1.50 nm², which makes 0.67 of the added species per nm². The crystal's own narrow channels run straight through the slab, to its held back.", "definition": "A binding energy is the energy that takes one electron out of that atom's core shell, with the other electrons relaxed and the nuclei held, as in the main line of an X-ray photoelectron spectrum (XPS). It counts from the clean face's vacuum level, with the substrate's own lines held where they are on the clean face, as spectra are aligned in practice. A measured spectrum counts from the sample's Fermi level, and so lies several eV lower, so it's the distances between the lines here, the substrate's included, that compare with one. A shift is this line less the other, so that a positive one is a higher binding energy. Its initial-state part is the change in the depth of the shell's Kohn–Sham level without a hole, and its final-state part is the rest, which is negative where the hole is better screened. Satellites, multiplets and vibrations are left out.", "method": "Plane-wave PAW DFT in VASP 6.6.1, in r²SCAN, HSE06 and PBEsol, all on that one structure, with a cutoff of 450 eV, real-space projectors, Gaussian smearing of 0.05 eV, the Γ point, and the Coulomb kernel cut off across the vacuum. The PAW files are Si_GW, N_GW, H, Cl_GW and F. Each energy is the difference of two self-consistent total energies, with and without the hole (ΔSCF). The hole is spherical and has no spin, and the rest of the core is frozen. The runs have no spin. The electron leaves the slab. Our own classical correction turns the thin slab, with a hole in every cell, into a thick solid with one hole. It treats the hole as a charge in a layered dielectric (after Komsa and Pasquarello, Phys. Rev. Lett. 110, 095505, 2013), whose permittivity is the slab's own answer to a field in r²SCAN. With a hole the bands' fillings are held, with few or no empty bands, so VASP's warnings of too few bands and of their order are expected. The energy is minimised until a step gains under 3 meV, or for at most 16 steps (twice, if those still gain over 30), in PBEsol from the ground state's orbitals, and then in each other functional from the last one's. That aims at the state which grows out of the ground state, though where the hole pulls an empty level down, electrons can drift into it. Charges are Bader's, from critic2, and count the hole's own. They're only a rough guide to a shift, since a hole makes its atom's basin swell, and the border between two atoms of one element moves easily. So a species' gain of Bader electrons overstates what the hole draws from the slab, most of all where its atom is bonded to the surface. A bond here is a distance within about 0.4 Å of the sum of two covalent radii.", "scale": "The calculation gives only differences, so each functional is made to match one measured line of each element, which no shift depends on: Cl 2p3/2 at 207.39 eV in HCl gas (as given by Beach, 1985); F 1s at 694.31 eV in HF gas (as given by Beach, 1985); N 1s at 405.52 eV in NH3 gas (as given by Jana and Herbert, 2023); Si 2p3/2 at 107.1 eV in SiH4 gas (our estimate from the 107.3 eV that Ozaki et al., 2016 give for Si 2p, which we take for the doublet's centre).", "known_errors": "Our lab check was on OH, water and small molecules on oxides, half of them on TiO₂. r²SCAN missed 14 measured shifts between two lines of one element in one sample by 0.30 eV on average, or 11% of their mean size (HSE06 by 0.31 eV and PBEsol by 0.29 eV), and by 1.1 at most, and had the right sign in 14 of the 14 of 0.2 eV or more. It missed 4 distances between lines of unlike elements by 0.34 eV on average, or 0.16% (HSE06 by 0.26 eV and PBEsol by 0.53 eV), and by 0.5 at most. That met our own marks. It had no case like this one, with such a species on this sort of substrate, so these values' errors may be larger. On the molecules by which we chose the PAW files, r²SCAN's shifts differed on average from those of all-electron PySCF, whose whole core relaxes, by 0.09 eV for Cl (3%; 7 molecules; 0.03 eV in the final-state part alone), 0.03 eV for F (3%; 8 molecules; 0.01 eV in the final-state part alone), 0.04 eV for N (1%; 8 molecules; 0.02 eV in the final-state part alone) and 0.18 eV for Si (7%; 6 molecules; 0.11 eV in the final-state part alone). In tests on a few insulators and semiconductors, a line moved by 0.03 eV on average and 0.16 at most with the holes twice as far apart, at the same coverage (21 holes, in PBEsol); by 0.03 eV on average and 0.10 at most with a thicker slab (9 holes, in PBEsol); by 0.01 eV on average and 0.08 at most with a finer k-mesh (15 holes, in PBEsol); by 0.03 eV on average and 0.13 at most with a cutoff of 600 eV and exact projectors (9 holes, in r²SCAN). Between our thin slabs of one compound, the distance of the substrate's own lines from each other varies by up to about 0.4 eV (0.7 in SrTiO₃). No shift of a surface species from a free molecule was checked against measurements, and such a one also has the error of the face's vacuum level. The lines are for this coverage, and include the field of the species in the other cells. In three PBEsol tests outside metals, a quarter of the coverage moved a line by 0.14 to 0.37 eV, or 14 to 27% of the species' change to the vacuum level. A line also depends on its structure: bonds 0.02 Å shorter moved one molecule's Hf 4f by 0.22 eV.", "substrate": {"about": "Its own lines are of a hole on one atom near the clean slab's middle, which is only 4 Å under its outermost atoms, moved by their initial-state shifts to the mean of that element's atoms there.", "binding_energy_eV": {"Si 2p3/2": {"r²SCAN": 104.67, "HSE06": 104.68, "PBEsol": 104.55}, "N 1s": {"r²SCAN": 400.42, "HSE06": 400.44, "PBEsol": 400.55}}, "standard_deviation_of_those_atoms'_levels_in_r²SCAN_eV": {"Si": 0.05, "N": 0.1}, "electronic_permittivity_in_the_slab's_middle_in_r²SCAN": 4.1, "change_of_the_vacuum_level_from_the_clean_face's_in_r²SCAN_eV": 1.22}, "lines": [{"line": "Cl 2p3/2", "atom": "Cl1", "which_is": "Cl in ClF3, bonded to 3 F, and to N of the surface", "atoms_like_it_with_itself": 1, "bond_lengths_ang": {"F": [1.79, 1.8, 1.84], "surface N": [2.04]}, "height_over_the_clean_face's_outermost_heavy_atom_ang": 1.7, "rerun": "So r²SCAN and HSE06 were run again from r²SCAN's own ground state, which stops sooner, with less of that transfer, and those are the values here. Where a transfer is real, the first value may be the better one. PBEsol's correction for the images takes the new dipole too. At first r²SCAN gave 206.84 eV.", "doubt": "Its energy was slow to settle, probably as electrons drifted into a level that the hole pulls down. So every functional's value may include some or all of that transfer, and a measured line may be split, or lie higher. ", "binding_energy_eV": {"r²SCAN": 207.15, "HSE06": 207.67, "PBEsol": 206.9}, "shifts": [{"from": "free ClF3's Cl bonded to 3 F", "eV": {"r²SCAN": -5.64, "HSE06": -5.44, "PBEsol": -5.68}, "initial-state_part_in_r²SCAN_eV": -2.98, "final-state_part_in_r²SCAN_eV": -2.66}], "in_r²SCAN": {"bader_charge_without_and_with_the_hole_e": [1.04, 1.01], "species'_gain_of_bader_electrons_with_the_hole": 0.56, "correction_for_the_hole's_images_already_included_eV": 2.17}}, {"line": "F 1s", "atom": "F2", "which_is": "F in ClF3, bonded to Cl", "atoms_like_it_with_itself": 3, "bond_lengths_ang": {"Cl": [1.84]}, "hydrogen_bonds": ["accepted from N, 2.19 Å from the H"], "height_over_the_clean_face's_outermost_heavy_atom_ang": 1.6, "doubt": "Its energy was slow to settle, probably as electrons drifted into a level that the hole pulls down. So every functional's value may include some or all of that transfer, and a measured line may be split, or lie higher. ", "binding_energy_eV": {"r²SCAN": 688.01, "HSE06": 687.9, "PBEsol": 688.07}, "shifts": [{"from": "free ClF3's F bonded to Cl (the mean of 3 such atoms, at 693.16 eV in r²SCAN, which lie from 692.35 to 694.77)", "eV": {"r²SCAN": -5.15, "HSE06": -5.21, "PBEsol": -5.1}, "initial-state_part_in_r²SCAN_eV": -3.22, "final-state_part_in_r²SCAN_eV": -1.93}], "in_r²SCAN": {"bader_charge_without_and_with_the_hole_e": [-0.55, 0.04], "species'_gain_of_bader_electrons_with_the_hole": 0.22, "range_of_the_like_atoms'_initial-state_shifts_from_this_one_eV": [-0.1, 0.26], "correction_for_the_hole's_images_already_included_eV": 2.28}}, {"line": "N 1s", "atom": "N3", "which_is": "surface N bonded to 2 H and Si, and to Cl of the species", "atoms_like_it_with_itself": 1, "bond_lengths_ang": {"H": [1.02, 1.02], "Si": [1.81], "species Cl": [2.04]}, "height_over_the_clean_face's_outermost_heavy_atom_ang": 0.0, "binding_energy_eV": {"r²SCAN": 403.51, "HSE06": 403.54, "PBEsol": 403.48}, "shifts": [{"from": "the substrate's own line", "eV": {"r²SCAN": 3.09, "HSE06": 3.1, "PBEsol": 2.93}, "initial-state_part_in_r²SCAN_eV": 2.9, "final-state_part_in_r²SCAN_eV": 0.19}], "in_r²SCAN": {"bader_charge_without_and_with_the_hole_e": [-1.35, -1.35], "correction_for_the_hole's_images_already_included_eV": 2.18}}], "agreement_of_the_functionals": {"shifts_whose_sign_they_agree_on": 3, "shifts_whose_sign_they_disagree_on": 0, "their_mean_span": "0.17 eV, or 4% of the shifts' mean size"}, "clean_face's_top_atoms'_binding_energies_in_r²SCAN_eV": ["N bonded to 2 H and Si, 0.0 Å deep: 402.16", "N bonded to H and 2 Si, 1.5 Å deep: 400.95", "N bonded to 3 Si, 1.2 Å deep: 400.59", "N bonded to 3 Si, 2.9 Å deep: 400.64"], "structure": {"about": "In Å, with z along the outward normal. The atoms with lines are numbered, and the rest of the species and the slab's nearest atoms follow.", "cell_ang": [[13.158, 0.0, 0.0], [-6.579, 11.395, 0.0], [0.0, 0.0, 22.0]], "atoms": ["Cl1 0.00 0.00 0.00", "F2 -0.99 1.55 -0.11", "N3 0.89 0.66 -1.72", "F -0.82 -0.57 1.48", "F 1.08 -1.44 -0.07", "H 0.65 1.65 -1.66", "H 1.90 0.58 -1.60", "Si 0.28 -0.19 -3.20", "H 2.46 -2.25 -1.45", "H -2.92 0.81 -0.85", "H -1.06 2.69 -2.34", "H 0.61 -2.34 -2.48", "H -1.38 -2.27 -0.86", "H 2.53 2.75 -2.55", "N 2.82 2.02 -3.20", "N 1.00 -1.72 -3.19", "N -1.40 -0.39 -2.98", "N 0.82 0.62 -4.61", "H -2.08 4.00 -1.35", "N -3.45 0.90 -1.71", "N 3.15 -2.95 -1.70", "N -1.42 2.32 -3.21", "H 3.60 -3.31 -0.88", "Si 1.83 2.02 -4.59", "N -1.48 -2.81 -1.71", "Si -2.46 0.96 -3.11", "H -4.15 1.62 -1.61"]}, "run_times": ["the ground state of a slab in VASP, in PBEsol and then r²SCAN and then HSE06, with its answer to a field (163 atoms): 1,476 s on 16 vCPUs (AMD EPYC).", "a core hole of a slab in VASP, in PBEsol and then r²SCAN and then HSE06, 3 runs (163 atoms): 794 to 1,653 s each on 16 vCPUs (AMD EPYC, Intel Xeon).", "a core hole of a slab in VASP, in r²SCAN and then HSE06 (163 atoms): 2,144 s on 16 vCPUs (AMD EPYC)."]}